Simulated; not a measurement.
{"material": "Two layers of HfS₂, antiparallel, in a vertical field", "series": ["Two layers of HfS₂, antiparallel: the vertical field changes"], "method": "Plane-wave PAW DFT in VASP, for free-standing layers, in r²SCAN+rVV10, rev-vdW-DF2 and LDA at 380 eV and 12×12 k-points. Each method's structures were relaxed with no field or carriers, and their atoms are held, so only the electrons respond. A uniform field is applied across the layers, with a dipole correction. The stated field is the one in the vacuum, which is D/ε₀, and is positive upward. HSE06 gives single points on the r²SCAN+rVV10 structures, at 350 eV and 9×9 k-points. Levels are generalised Kohn–Sham ones, on the mesh and the lines of symmetry, or for HSE06 on its mesh and at the main method's edges and valleys. There is no spin or spin–orbit coupling. Each layer's type of structure is assumed, and it may never have been made in that form. The FFT grids are set by hand, so that compared runs share them, and VASP warns wherever one is under its accurate size.", "definitions": "A stacking's letters are its planes' sites from the bottom, with capitals for the anions and a space between layers. Two layers are parallel if the sites run the same way from the first plane of each to its second. In the eclipsed stacking the facing anions lie over each other, and the hollow ones are a third and two thirds of the cell's long diagonal from it. The bridge lies midway between the hollows. The second hollow is the first's mirror image, and so has these gaps and energies, and the opposite steps, at the opposite fields. The potential's step is the electrostatic potential in the vacuum above less that below, and so is positive where the dipole points up. Here the applied field's own drop is taken out, so the step has the layers' own dipole and the induced one. The screened thickness is the step's slope against the field, which for a uniform slab is its thickness times 1 − 1/ε. A gap is null where it wasn't calculated, or where the vacuum's own levels come near the conduction edge. Each list runs over the stated points.", "known_errors": ["The response to a field wasn't checked against measurements. With no field, r²SCAN+rVV10's steps are 10% off measured ones in bilayers and 20% in thicker stacks, for BN and dichalcogenides. It puts MoS₂'s above those of WS₂, MoSe₂ and WSe₂, where the one study of all four puts it lowest.", "With the atoms held, the lattice's own response is missing.", "Band edges and gaps weren't checked against measurements. These methods' gaps, HSE06's included, are usually under a free layer's quasiparticle gap."], "fields_V_per_nm": [-2, -1, -0.4, 0, 0.4, 1, 2], "first hollow (AbC AcB)": {"potential's_step_mV": {"r²SCAN+rVV10": [-1822.9, -894.7, -338.1, 33.1, 404.2, 961.1, 1889.5], "LDA": [-1837.2, -883.5, -311.3, 70.1, 451.7, 1024.0, 1978.1], "HSE06": [-1814.1, null, null, 24.3, null, null, 1863.3]}, "screened_thickness_A": {"r²SCAN+rVV10": 9.28, "LDA": 9.54, "HSE06": 9.19}, "gap_eV": {"r²SCAN+rVV10": [1.318, 1.448, 1.522, 1.562, 1.564, 1.502, 1.375], "LDA": [0.697, 0.792, 0.844, 0.874, 0.895, 0.888, 0.811], "HSE06": [1.791, null, null, 2.037, null, null, 1.831]}}, "energies_meV_per_cell": {"the bridge over the first hollow (AbC AcB)": {"r²SCAN+rVV10": [11.32, 11.57, 11.7, 11.79, 11.87, 11.98, 12.16], "LDA": [9.59, 10.08, 10.35, 10.53, 10.69, 10.93, 11.3]}}, "r²SCAN+rVV10_structure_of_the_first_hollow": {"cell_A": [[3.1411, -1.8135, 0.0], [3.1411, 1.8135, 0.0], [0.0, 0.0, 23.0]], "fractional_positions": {"S": "0.0000 0.0000 0.3077; 0.6667 0.6667 0.4328; 0.0000 0.0000 0.5672; 0.3333 0.3333 0.6923", "Hf": "0.3333 0.3333 0.3702; 0.6667 0.6667 0.6298"}}, "run_times": ["r²SCAN+rVV10 relaxation in VASP, 3 runs (3 to 6 atoms): 53 to 393 s each on 8 vCPUs (AMD EPYC).", "r²SCAN+rVV10 relaxation in VASP (6 atoms): 283 s on 16 vCPUs (AMD EPYC).", "r²SCAN+rVV10 single point and bands in a field in VASP, 6 runs (6 atoms): 163 to 259 s each on 16 vCPUs (AMD EPYC).", "r²SCAN+rVV10 single point and bands in VASP (6 atoms): 127 s on 16 vCPUs (AMD EPYC).", "r²SCAN+rVV10 single point and bands in a field in VASP, 6 runs (6 atoms): 78 to 190 s each on 32 vCPUs (AMD EPYC, Intel Xeon).", "r²SCAN+rVV10 single point and bands in VASP (6 atoms): 161 s on 32 vCPUs (AMD EPYC).", "rev-vdW-DF2 relaxation in VASP, 3 runs (3 to 6 atoms): 84 to 272 s each on 8 vCPUs (AMD EPYC).", "rev-vdW-DF2 single point and bands in a field in VASP, 6 runs (6 atoms): 93 to 131 s each on 8 vCPUs (AMD EPYC, Intel Xeon).", "rev-vdW-DF2 single point and bands in VASP (6 atoms): 158 s on 8 vCPUs (AMD EPYC).", "rev-vdW-DF2 single point and bands in a field in VASP, 6 runs (6 atoms): 90 to 125 s each on 16 vCPUs (AMD EPYC, Intel Xeon).", "rev-vdW-DF2 single point and bands in VASP (6 atoms): 195 s on 16 vCPUs (AMD EPYC).", "LDA relaxation in VASP, 3 runs (3 to 6 atoms): 45 to 224 s each on 8 vCPUs (AMD EPYC).", "LDA single point and bands in a field in VASP, 6 runs (6 atoms): 80 to 119 s each on 8 vCPUs (AMD EPYC).", "LDA single point and bands in VASP (6 atoms): 81 s on 8 vCPUs (AMD EPYC).", "LDA single point and bands in a field in VASP, 6 runs (6 atoms): 68 to 124 s each on 16 vCPUs (AMD EPYC, Intel Xeon).", "LDA single point and bands in VASP (6 atoms): 68 s on 16 vCPUs (AMD EPYC).", "HSE06-D3(BJ) single point in VASP, 3 runs (6 atoms): 393 to 638 s each on 32 vCPUs (AMD EPYC)."]}